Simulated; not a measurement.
{"formula": "LiZrNiAl", "space_group": "F-43m", "property": "spin–orbit splittings at the band edges", "method": {"name": "r²SCAN with spin–orbit coupling", "program": "dft", "known_error": "In our tests on 11 semiconductors with no atom heavier than tellurium, r²SCAN's split-off energies were typically 5% under the measured ones (in Carrier and Wei, arXiv:cond-mat/0403409), while its gaps are usually too narrow, and its spin splittings have had only one test against measurement (Sakano et al., arXiv:1205.3005)."}, "notes": ["The bands, and so the gap, were made self-consistent with spin–orbit coupling, with no atom moved.", "Coordinates of k are in the reciprocal axes of the conventional cell.", "The remaining notes are on the crystal's structure and ground state.", "In an intermetallic compound, boride, carbide or silicide of a transition metal, the gap in r²SCAN can be too wide as well as too narrow."], "values": {"r²SCAN_gap_without_the_coupling_eV": 0.88, "r²SCAN_gap_with_the_coupling_eV": 0.83, "valence_top_at": "W", "conduction_bottom_at": "near k = (0.89, 0, 0)", "valence_spin_splitting_meV": 100, "conduction_spin_splitting_meV": 0, "conduction_spin_splitting_coefficient_α_eV_Å": "under 0.05"}, "structure": {"cell": {"a": 6.128}, "sites": [["Li", "4a", 0, 0, 0], ["Zr", "4c", 0.25, 0.25, 0.25], ["Ni", "4b", 0.5, 0.5, 0.5], ["Al", "4d", 0.75, 0.75, 0.75]], "relaxed_in": "r²SCAN", "starting_structure": "a calculated one from the Alexandria database"}, "ground_state": {"method": "r²SCAN", "program": "dft", "energy_above_hull_meV_per_atom": 0, "magnetic_order": "none"}, "notes_on_the_results": {"notes": ["Without the coupling, neither edge is a threefold level that lies clear of the other bands, so no split-off energy is given.", "Spins at the valence edge: the band's two branches lie 104 meV apart. The edge is a valley away from the k-points at which time reversal makes them meet, so it has no linear coefficient. Of such points the band comes nearest to the edge at L, 184 meV lower, near which its branches part by 2αk, with α of 0.06 eV Å across [1 1 1] and next to nothing along it.", "Spins at the conduction edge: the band's two branches lie within 1 meV of each other. Near X they have no splitting that is linear in k, or one with a coefficient under 0.05 eV Å. The fit gives about 0.022, which is too small to be resolved here."]}, "run_times": {"this_property": ["r²SCAN+SOC single point with band energies (4 atoms, 7×7×7 k-mesh, with a search for the band edges over many further k-points): 9 s on 4 vCPUs (AMD EPYC)."]}}